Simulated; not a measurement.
{"formula": "CoPd3In2Se6", "space_group": "P-3m1", "property": "electric field gradients and quadrupole couplings", "method": {"name": "r²SCAN", "program": "dft", "known_error": "In our tests on 74 crystals, 83 quadrupole couplings of various elements lay typically 10% from the measured ones, and within 25% four times in five, though small ones can be far off."}, "notes": ["The gradients are for atoms at rest. Vzz is the tensor's principal value of largest size. A coupling is the size of eQVzz/h, for the isotope's tabulated quadrupole moment Q (Stone, IAEA, INDC(NDS)-0833, 2021).", "Spin–orbit coupling is left out, which can move the gradients at and beside In. In our tests it moved some heavy elements' by next to nothing, and Bi's in Bi₂Se₃ by over half."], "caution": "Some of these results are doubtful; see the notes after them.", "values": {"sites": {"Co": {"Vzz_1e21_V_per_m2": 1.87, "asymmetry": 0.0, "isotope": "59Co", "quadrupole_coupling_size_MHz": 19.0, "highest_NQR_line_MHz": 4.08}, "Pd": {"Vzz_1e21_V_per_m2": null}, "In": {"Vzz_1e21_V_per_m2": -6.07, "asymmetry": 0.0, "Vzz_axis": "along c", "isotope": "115In", "quadrupole_coupling_size_MHz": 113, "highest_NQR_line_MHz": 18.9}, "Se": {"Vzz_1e21_V_per_m2": 5.75, "asymmetry": 0.96}}}, "structure": {"cell": {"a": 7.297, "c": 5.335}, "sites": [["Co", "1a", 0, 0, 0], ["Pd", "3e", 0.5, 0, 0], ["In", "2d", "1/3", "2/3", 0.3583], ["Se", "6i", 0.1639, 0.8361, 0.7603]], "relaxed_in": "r²SCAN", "starting_structure": "a calculated one, made by putting other elements into a structure from the Materials Project or the Crystallography Open Database and relaxing it with the learned potential PET-OMat"}, "ground_state": {"method": "r²SCAN", "program": "dft", "energy_above_hull_meV_per_atom": 58, "magnetic_order": "none"}, "notes_on_the_results": {"notes": ["In 10²¹ V/m², Vzz comes out as +2.89 (asymmetry 0.74) at Pd. That isn't given as a value, since it's what is left of large parts that cancel, on which our codes have disagreed.", "By Löwdin's projections, In's p orbital along the axis of Vzz holds 0.51 electrons, and the two across it 0.43 each on average. These counts move charge from anions to cations, so they compare only between sites with like neighbours, and to about 0.03 electron. In our tests an imbalance of under 0.2 electron followed the gradient poorly.", "At Co and Se, a coarser mesh of k-points may change the gradient by up to a quarter, or by 0.04 × 10²¹ V/m² where it is small.", "Where the asymmetry is near 1, Vzz's sign and axis say little."]}, "run_times": {"this_property": ["r²SCAN single point with electric field gradients (12 atoms, 900 k-points): 19 s on 16 vCPUs (Intel Xeon).", "r²SCAN single point with electric field gradients (12 atoms, 432 k-points): 30 s on 4 vCPUs (Intel Xeon).", "r²SCAN single point (12 atoms, 432 k-points): 40 s on 4 vCPUs (Intel Xeon).", "Together these used 9.7 vCPU-minutes."]}}